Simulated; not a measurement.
{"formula": "C11H16N3O8P", "space_group": "P-1", "property": "relaxed structure and formation energy", "method": {"name": "r²SCAN+rVV10", "program": "dft", "known_error": "On molecular and organic crystals with hydrogen in our tests, none with a Hubbard U, it put 14 formation energies 0.1 eV per atom below their measured enthalpies, and made volumes 5% too small, on average. Its competing phases and elements may have used any of our builds. Put on one zero, their energies agreed within 0.13 meV per atom in nine of ten, but about one magnetic run in fifty ended in another state."}, "notes": ["The hull is built from a list of measured and predicted phases of these elements, in the same method. Most of those were relaxed by a learned potential and then loosely by DFT, which in a few left the potential's cell as it was.", "The formation energy leaves out zero-point energy, which matters with so much hydrogen.", "The cohesive energy is relative to free atoms, and not to free molecules.", "An organic compound can lie far above the hull and still keep, since its bonds change only over high barriers.", "The groups are judged by their atoms' distances, and leave out bonds to metals.", "A label such as C1 counts that element's sites, in the structure's order.", "The formation energy is relative to graphite, H₂ molecules, black P (measured enthalpies usually start from red P or else from white P, which lies higher), O₂ molecules and N₂ molecules.", "Our list of phases has no other structure of this formula, so none was compared.", "In a crystal of molecules, the gap in r²SCAN+rVV10 was typically 35 to 45% narrower than by G₀W₀ in our tests."], "structure": {"cell": {"a": 8.539, "b": 9.567, "c": 9.752, "alpha": 69.07, "beta": 82.94, "gamma": 78.69}, "sites": [["C", "2i", 0.0219, 0.3436, 0.3747], ["C", "2i", 0.0457, 0.5114, 0.7026], ["C", "2i", 0.0507, 0.7331, 0.4903], ["C", "2i", 0.1851, 0.4246, 0.6508], ["C", "2i", 0.1862, 0.6627, 0.4312], ["C", "2i", 0.2438, 0.9336, 0.9529], ["C", "2i", 0.247, 0.5137, 0.5061], ["C", "2i", 0.2721, 0.7204, 0.7974], ["C", "2i", 0.4044, 0.9662, 0.2892], ["C", "2i", 0.4658, 0.2943, 0.0295], ["C", "2i", 0.4676, 0.9535, 0.6906], ["H", "2i", 0.1289, 0.2881, 0.3314], ["H", "2i", 0.1524, 0.0088, 0.8797], ["H", "2i", 0.1795, 0.799, 0.7275], ["H", "2i", 0.1885, 0.8539, 0.0478], ["H", "2i", 0.2172, 0.6419, 0.8932], ["H", "2i", 0.2426, 0.7222, 0.3261], ["H", "2i", 0.303, 0.0475, 0.2342], ["H", "2i", 0.3093, 0.9987, 0.9902], ["H", "2i", 0.3538, 0.6585, 0.7354], ["H", "2i", 0.3584, 0.901, 0.3991], ["H", "2i", 0.3687, 0.0363, 0.6325], ["H", "2i", 0.3886, 0.3619, 0.0887], ["H", "2i", 0.3947, 0.2295, 0.997], ["H", "2i", 0.4434, 0.1971, 0.7517], ["H", "2i", 0.4796, 0.6314, 0.0701], ["H", "2i", 0.4829, 0.1178, 0.3757], ["P", "2i", 0.3797, 0.8297, 0.8556], ["O", "2i", 0.0387, 0.9478, 0.2859], ["O", "2i", 0.048, 0.359, 0.9458], ["O", "2i", 0.1358, 0.0538, 0.532], ["O", "2i", 0.1816, 0.543, 0.1514], ["O", "2i", 0.2394, 0.2916, 0.7218], ["O", "2i", 0.3967, 0.3057, 0.4617], ["O", "2i", 0.4616, 0.8725, 0.204], ["O", "2i", 0.4643, 0.5257, 0.3406], ["N", "2i", 0.0193, 0.1152, 0.5903], ["N", "2i", 0.0336, 0.5629, 0.1577], ["N", "2i", 0.3781, 0.4439, 0.4323]], "relaxed_in": "r²SCAN+rVV10", "before_relaxation": {"source": "a measured one from the Crystallography Open Database", "space_group": "P1", "cell": {"a": 8.596, "b": 9.883, "c": 10.232, "alpha": 68.34, "beta": 80.8, "gamma": 77.08}, "sites": [["C", "1a", 0, 0, 0], ["C", "1a", 0.0009, 0.2122, 0.7965], ["C", "1a", 0.0455, 0.372, 0.1254], ["C", "1a", 0.0641, 0.0733, 0.8676], ["C", "1a", 0.1081, 0.4479, 0.9888], ["C", "1a", 0.1177, 0.2246, 0.1904], ["C", "1a", 0.2372, 0.3747, 0.9168], ["C", "1a", 0.2459, 0.1445, 0.1296], ["C", "1a", 0.289, 0.6658, 0.4406], ["C", "1a", 0.3044, 0.2303, 0.9881], ["C", "1a", 0.3214, 0.4627, 0.2954], ["C", "1a", 0.4593, 0.6948, 0.7808], ["C", "1a", 0.5225, 0.6787, 0.1855], ["C", "1a", 0.5334, 0.0082, 0.5271], ["C", "1a", 0.5785, 0.4318, 0.4559], ["C", "1a", 0.5886, 0.7713, 0.7932], ["C", "1a", 0.6451, 0.7533, 0.2079], ["C", "1a", 0.7921, 0.9902, 0.6944], ["C", "1a", 0.8097, 0.2102, 0.9928], ["C", "1a", 0.8125, 0.7832, 0.5457], ["C", "1a", 0.8637, 0.3004, 0.8536], ["C", "1a", 0.8698, 0.0663, 0.0605], ["H", "1a", 0.1531, 0.0251, 0.8271], ["H", "1a", 0.209, 0.7325, 0.3802], ["H", "1a", 0.2189, 0.5223, 0.2694], ["H", "1a", 0.2384, 0.5992, 0.5218], ["H", "1a", 0.2744, 0.4236, 0.8244], ["H", "1a", 0.3065, 0.3738, 0.373], ["H", "1a", 0.3458, 0.7213, 0.4703], ["H", "1a", 0.3679, 0.7682, 0.7407], ["H", "1a", 0.3782, 0.4375, 0.2164], ["H", "1a", 0.4238, 0.6316, 0.8737], ["H", "1a", 0.4393, 0.7543, 0.1337], ["H", "1a", 0.4654, 0.9519, 0.511], ["H", "1a", 0.4705, 0.0749, 0.5718], ["H", "1a", 0.5036, 0.8272, 0.3274], ["H", "1a", 0.5283, 0.3595, 0.5318], ["H", "1a", 0.5417, 0.8311, 0.8513], ["H", "1a", 0.5735, 0.6203, 0.127], ["H", "1a", 0.5835, 0.0637, 0.4385], ["H", "1a", 0.5923, 0.5369, 0.7299], ["H", "1a", 0.6302, 0.4842, 0.4937], ["H", "1a", 0.6567, 0.383, 0.4019], ["H", "1a", 0.6716, 0.695, 0.8447], ["H", "1a", 0.6895, 0.8115, 0.1163], ["H", "1a", 0.7174, 0.0625, 0.7255], ["H", "1a", 0.7318, 0.6774, 0.2541], ["H", "1a", 0.7531, 0.7629, 0.4853], ["H", "1a", 0.822, 0.0139, 0.1474], ["H", "1a", 0.8542, 0.924, 0.7707], ["H", "1a", 0.8621, 0.0392, 0.6168], ["H", "1a", 0.8624, 0.6917, 0.6111], ["H", "1a", 0.8934, 0.8385, 0.4896], ["H", "1a", 0.9594, 0.4178, 0.1709], ["P", "1a", 0.4297, 0.5599, 0.3441], ["P", "1a", 0.6834, 0.8858, 0.6382], ["O", "1a", 0.025, 0.7871, 0.1967], ["O", "1a", 0.0882, 0.6568, 0.7914], ["O", "1a", 0.1121, 0.0623, 0.4114], ["O", "1a", 0.1948, 0.7913, 0.0084], ["O", "1a", 0.2044, 0.2487, 0.6217], ["O", "1a", 0.2995, 0.011, 0.1964], ["O", "1a", 0.4543, 0.0319, 0.9378], ["O", "1a", 0.4895, 0.233, 0.8072], ["O", "1a", 0.5232, 0.6058, 0.6905], ["O", "1a", 0.5906, 0.2, 0.1582], ["O", "1a", 0.591, 0.8437, 0.2859], ["O", "1a", 0.6385, 0.4074, 0.0337], ["O", "1a", 0.8072, 0.4321, 0.7928], ["O", "1a", 0.8981, 0.1708, 0.3416], ["O", "1a", 0.9247, 0.6563, 0.968], ["O", "1a", 0.9832, 0.369, 0.5612], ["N", "1a", 0.0348, 0.5961, 0.9116], ["N", "1a", 0.0406, 0.1584, 0.3316], ["N", "1a", 0.0692, 0.2907, 0.6588], ["N", "1a", 0.0765, 0.8484, 0.0719], ["N", "1a", 0.4319, 0.1639, 0.9148], ["N", "1a", 0.6778, 0.2799, 0.0751]]}}, "values": {"formation_energy_eV_per_atom": -0.262, "energy_above_hull_meV_per_atom": 517, "cohesive_energy_eV_per_atom": 4.44, "band_gap_eV": 2.21, "gap_is_direct": true, "least_direct_gap_eV": 2.21, "density_g_per_cm3": 1.59, "volume_Å3_per_atom": 9.34, "magnetic_order": "none", "covalent_groups_of_non_metals_per_formula_unit": {"C6H2N3O7": 1, "C5H14OP": 1}, "dimensions_of_bonding": 0, "is_polar": false, "nearest_neighbours_Å": {"H–O": 0.98, "C–H": 1.08, "O–N": 1.22, "C–O": 1.24, "C–C": 1.37, "C–P": 1.79}, "neighbours": {"C1 and C5": "1 H at 1.08 Å and 2 C at 1.37 to 1.39 Å (C–C–C 119°)", "C2, C3 and C7": "2 C at 1.37 to 1.46 Å and 1 N at 1.43 to 1.45 Å", "C4": "1 O at 1.24 Å and 2 C at 1.46 Å", "C6, C8 and C10": "3 H at 1.09 Å and 1 P at 1.79 Å", "C9": "2 H at 1.09 and 1.10 Å (107° apart), 1 O at 1.41 Å and 1 C at 1.52 Å (O–C–C 113°)", "C11": "2 H at 1.09 Å (107° apart), 1 C at 1.52 Å and 1 P at 1.80 Å (C–C–P 117°)", "H1, H2, H3, H4, H5, H6, H7, H8, H9, H10, H11, H12, H13, H15 and H16": "1 C at 1.08 to 1.10 Å", "H14": "1 O at 0.98 Å, facing 1 O at 1.80 Å (O–H···O 162°)", "P": "4 C (3 at 1.79 and 1 at 1.80 Å)", "O1, O2, O3, O4, O6 and O8": "1 N at 1.22 to 1.24 Å", "O5": "1 C at 1.24 Å", "O7": "1 H at 0.98 Å and 1 C at 1.41 Å", "N1, N2 and N3": "2 O at 1.22 to 1.24 Å (123 to 124° apart) and 1 C at 1.43 to 1.45 Å"}, "lowest_mixture_of_other_formulas": [{"formula": "(NH4)2HPO4", "space_group": "P2_1/c", "share_of_atoms": 0.41, "formation_energy_eV_per_atom": -1.097, "structure_is_from": "the Materials Project"}, {"formula": "NH4HCO3", "space_group": "Pccn", "share_of_atoms": 0.256, "formation_energy_eV_per_atom": -0.965, "structure_is_from": "the Materials Project"}, {"formula": "C", "share_of_atoms": 0.256}, {"formula": "H2O", "space_group": "R-3", "share_of_atoms": 0.077, "formation_energy_eV_per_atom": -1.067, "structure_is_from": "the Materials Project"}], "energy_above_that_mixture_meV_per_atom": 517}, "measured": ["The calculation began from the structure of COD 7122513 (Zhou et al., Chemical communications (Cambridge, England), 2018, doi:10.1039/c8cc07311b)."], "notes_on_the_results": {"notes": ["DFT reaches this structure both by itself and after a learned potential has taken the relaxation's first steps. No distortion of lower symmetry was looked for, except any that an order of spins or orbitals brings, so the crystal may be unstable against one.", "Its volume ends 7% smaller than in the measured structure from which it began. The calculation leaves out thermal and zero-point expansion.", "The crystal's relaxation began in space group P1 with 78 atoms in the primitive cell, and ended within 0.03 Å of the higher symmetry of space group P-1.", "The strongest bonds, judged by their lengths, form separate C₅H₁₄PO and C₆H₂O₇N₃ groups, and the shortest contact between those is H–O at 1.80 Å. Between atoms other than H it is O–O at 2.75 Å.", "No moments survive from a start with parallel spins.", "The band gap is direct, at the zone-boundary point k = (0.5, 0.5, 0). Here k is in the reciprocal axes of the conventional cell."]}, "run_times": {"relaxation_and_ground_state": ["The learned potential PET-MAD, first guess at the structure, which DFT may not use (78 atoms): 78 s on 4 vCPUs (Intel Xeon).", "r²SCAN+rVV10 single point, 2 runs (78 atoms, 12 k-points, spin-polarised): 38 to 55 s each on 16 vCPUs (Intel Xeon).", "r²SCAN+rVV10 relaxation, 4 runs (78 atoms): from 33 s (18 k-points, 2 steps) to 2.2 min (12 k-points, 13 steps) on 16 vCPUs (Intel Xeon), summing to 4.8 min.", "r²SCAN+rVV10 single point with band energies, 3 runs (78 atoms, 18 k-points): from 49 s (bands at 24 k-points) to 85 s (bands at 68 k-points) on 16 vCPUs (Intel Xeon), summing to 3.4 min.", "Together these used 2.7 vCPU-hours."]}}